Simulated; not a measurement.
{"formula": "Y2SbP", "space_group": "R-3m", "property": "orbital make-up of the electronic states", "method": {"name": "r²SCAN+rVV10, with Löwdin's projections of the states", "program": "our DFT code", "known_error": "In our tests on 61 crystals, our DFT code and VASP agreed within 0.05 eV on a centre and 1 point on a share nine times in ten, but another choice of orbitals often changes a share by 10 to 60% of itself, and typically moves a centre by 0.1 eV, or by 0.3 for an early metal's d and 0.7 for a metal's p."}, "notes": ["Our DFT code projects the states on free atoms' orbitals, made orthogonal by Löwdin's method, and our own script averages over energy, so counts and shares are approximate.", "A shell's centre is the mean energy of the middle 80% of its filled states, over all its element's atoms, and its marks are the means around their 10% and 90% points. Its count includes its share of the bonds, so a formally empty shell has one too.", "Energies are from the Fermi level, and states are counted down to −17 eV. A shell may have gaps between its marks, so its centre is a mean and needn't be a level. Weight in a distant band can pull a mark far out, and the centre too.", "Densities of states are of both spins, and are converged to about 5%, except beside narrow peaks and in dips. Those at the Fermi level are averaged over about 0.1 eV, so beside a steep edge they take in its tail.", "The rest of the states lies in shells that aren't named, such as most elements' outer s, or in no orbital, as between the atoms. Most metals' empty p shells aren't projected on, so their neighbours' counts and shares take in part of that weight.", "The d shell of Y is wide enough to take in part of the neighbours' states, so its weight in the filled states and at the Fermi level can be too high.", "These states are calculated without spin–orbit coupling, which would split Sb 5p."], "values": {"filled_shells": {"Y 4d": {"electrons_per_atom": 2.0, "centre_eV": null, "lower_mark_eV": null, "upper_mark_eV": -1.0}, "Sb 5s": {"electrons_per_atom": 1.5, "centre_eV": -8.96, "lower_mark_eV": -9.4, "upper_mark_eV": -8.0}, "Sb 5p": {"electrons_per_atom": 3.9, "centre_eV": -2.04, "lower_mark_eV": -3.6, "upper_mark_eV": -0.8}, "P 3p": {"electrons_per_atom": 4.0, "centre_eV": -2.65, "lower_mark_eV": -3.8, "upper_mark_eV": -1.6}}, "states_at_the_fermi_level_per_eV_per_atom": 0.13, "mean_states_per_eV_per_atom_in_ranges_from_the_fermi_level": {"−1.5 to 0 eV": 0.4, "−0.3 to 0 eV": 0.13, "0 to 0.3 eV": 0.13, "0 to 1.5 eV": 0.26}, "shares_at_the_fermi_level_percent": {"Y 4d": 56, "Sb 5p": 29, "P 3p": 12, "the rest": 3}, "states_at_the_fermi_level_per_eV_per_atom_of_its_element": {"Y 4d": 0.14, "Sb 5s": 0.001, "Sb 5p": 0.15, "P 3p": 0.06}}, "structure": {"cell": {"a": 4.158, "c": 20.777}, "sites": [["Y", "6c", 0, 0, 0.2422], ["Sb", "3a", 0, 0, 0], ["P", "3b", 0, 0, 0.5]], "relaxed_in": "r²SCAN+rVV10", "starting_structure": "a calculated one from the Alexandria database"}, "ground_state": {"method": "r²SCAN+rVV10", "program": "our DFT code", "energy_above_hull_meV_per_atom": 38, "magnetic_order": "none"}, "notes_on_the_results": {"notes": ["Part of Y 4d lies far down, among the s bands, which pull its lower mark down to −8.3 eV, and can pull its centre too, which comes out at −2.76 eV, so neither is given as a value.", "Within 1.5 eV of the Fermi level the density of states, per eV and atom and averaged over about 0.1 eV, is highest (0.68) at the lower end of that range. Within 1.5 eV of the Fermi level it is lowest (0.12) at −0.05 eV."]}, "run_times": {"this_property": ["Our DFT code, r²SCAN+rVV10 single point with density of states (4 atoms, 10×10×10 k-mesh, 19×19×19 k-mesh for the density of states): 16 s on 16 vCPUs (AMD EPYC)."]}}